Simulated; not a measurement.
{"formula": "C8H10CuN8O6", "space_group": "P-1", "property": "orbital make-up of the electronic states", "method": {"name": "r²SCAN+rVV10, with Löwdin's projections of the states", "program": "our DFT code", "known_error": "In our tests on 61 crystals, our DFT code and VASP agreed within 0.05 eV on a centre and 1 point on a share nine times in ten, but another choice of orbitals often changes a share by 10 to 60% of itself, and typically moves a centre by 0.1 eV, or by 0.3 for an early metal's d and 0.7 for a metal's p."}, "notes": ["Our DFT code projects the states on free atoms' orbitals, made orthogonal by Löwdin's method, and our own script averages over energy, so counts and shares are approximate.", "A shell's centre is the mean energy of the middle 80% of its filled states, over all its element's atoms, and its marks are the means around their 10% and 90% points. Its count includes its share of the bonds, so a formally empty shell has one too.", "Energies are from the valence-band top, and states are counted down to −12 eV. A shell may have gaps between its marks, so its centre is a mean and needn't be a level. Weight in a distant band can pull a mark far out, and the centre too.", "The shares of the highest filled and the lowest empty state are means over any states that are degenerate with them. Those within 0.3 eV can differ, since a flatter band nearby can outweigh that state.", "The rest of the states lies in shells that aren't named, such as most elements' outer s, or in no orbital, as between the atoms. Most metals' empty p shells aren't projected on, so their neighbours' counts and shares take in part of that weight.", "The remaining notes are on the crystal's structure and ground state.", "Without a U, the gap in r²SCAN+rVV10 of a compound with moments on an open d shell can be several times too narrow.", "r²SCAN+rVV10 can choose the wrong magnetic order, or give one to a crystal that really has none."], "caution": "Some of these results are doubtful; see the notes after them.", "values": {"filled_shells": {"Cu 3d": {"electrons_per_atom": 9.3, "centre_eV": -2.28, "lower_mark_eV": -4.5, "upper_mark_eV": -0.9}, "C 2p": {"electrons_per_atom": 2.5, "centre_eV": -5.57, "lower_mark_eV": -9.9, "upper_mark_eV": -1.8}, "O 2p": {"electrons_per_atom": 4.5, "centre_eV": -3.95, "lower_mark_eV": -9.0, "upper_mark_eV": -1.3}, "N 2p": {"electrons_per_atom": 3.3, "centre_eV": -5.44, "lower_mark_eV": -9.9, "upper_mark_eV": -0.8}, "H 1s": {"electrons_per_atom": 0.6, "centre_eV": -6.71, "lower_mark_eV": -10.4, "upper_mark_eV": -3.9}}, "shares_within_0.3_eV_of_the_valence_band_top_percent": {"N 2p": 45, "O 2p": 19, "C 2p": 18, "Cu 3d": 14, "H 1s": 1, "the rest": 3}, "shares_within_0.3_eV_of_the_conduction_band_bottom_percent": {"Cu 3d": 57, "O 2p": 20, "N 2p": 14, "C 2p": 1, "H 1s": 1, "the rest": 7}, "shares_of_the_highest_filled_state_percent": {"O 2p": 33, "N 2p": 29, "Cu 3d": 23, "C 2p": 8, "H 1s": 1, "the rest": 5}, "shares_of_the_lowest_empty_state_percent": {"Cu 3d": 57, "O 2p": 20, "N 2p": 13, "C 2p": 1, "H 1s": 1, "the rest": 7}, "other_spins_edge_below_the_valence_band_top_eV": 0.07, "other_spins_edge_above_the_conduction_band_bottom_eV": 1.48, "top_and_bottom_have_opposite_spins": true}, "structure": {"cell": {"a": 5.621, "b": 7.015, "c": 8.804, "alpha": 80.41, "beta": 82.1, "gamma": 69.49}, "sites": [["Cu", "1a", 0, 0, 0], ["C", "2i", -0.0059, 0.6737, 0.6453], ["C", "2i", 0.0503, 0.2374, 0.2205], ["C", "2i", 0.1723, 0.7212, 0.5344], ["C", "2i", 0.2374, 0.9318, 0.6849], ["O", "2i", 0.1152, 0.7134, 0.1067], ["O", "2i", 0.4504, 0.8072, 0.0541], ["O", "2i", 0.4797, 0.505, 0.1791], ["N", "2i", 0.0675, 0.8913, 0.8001], ["N", "2i", 0.2924, 0.8472, 0.552], ["N", "2i", 0.3565, 0.6716, 0.1137], ["N", "2i", 0.3556, 0.0607, 0.7004], ["H", "2i", 0.1048, 0.428, 0.3689], ["H", "2i", 0.1828, 0.2686, 0.1261], ["H", "2i", 0.2227, 0.6554, 0.4261], ["H", "2i", 0.3372, 0.1204, 0.7998], ["H", "2i", 0.4823, 0.09, 0.6116]], "relaxed_in": "r²SCAN+rVV10", "starting_structure": "a measured one from the Crystallography Open Database"}, "ground_state": {"method": "r²SCAN+rVV10", "program": "our DFT code", "energy_above_hull_meV_per_atom": 399, "magnetic_order": "ferromagnetic", "kind_of_order_is_decided_in_this_method": false}, "notes_on_the_results": {"notes": ["What a shell has below the lowest energy that is counted, as in the 2s bands of N, O and F, is left out, so its count can be short. That limit may run through a band here, so the marks and centres of H 1s may depend on it.", "The remaining notes are on the crystal's structure and ground state.", "The magnetic order is undecided, since the lowest states are too close to rank with confidence."]}, "run_times": {"this_property": ["Our DFT code, r²SCAN+rVV10 single point with density of states (33 atoms, 60 k-points, 693-point k-mesh for the density of states, spin-polarised): 2.0 min on 16 vCPUs (AMD EPYC)."]}}